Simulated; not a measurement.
{"formula": "Ba3Ge2B6O16", "space_group": "P-1", "property": "vacancy", "of": {"defect": "Ba vacancy", "site": ["Ba", "1a", 0, 0, 0], "charge": 0}, "method": {"name": "r²SCAN supercell, relaxed in a fixed cell", "program": "dft", "known_error": "In 25 pure metals the vacancy's energy was 0.3 eV from the measured one on average and up to 1.1 eV off, and five vacancies other than O's in compounds with a gap were 0.2 to 1.1 eV too low; no alloy or metallic compound was checked, and of magnetic compounds only two oxides, whose O vacancies were 0.3 and 0.9 eV too high."}, "notes": ["It is in a supercell of 108 atoms that repeats every 10.7 Å.", "In the compound the chemical potential of Ba is at most its element's, and wherever it is lower, the vacancy costs less by as much.", "Only the neutral defect was calculated, though in a crystal with a gap a charged one may cost less.", "An element's sites are numbered in the order in which the structure lists them.", "The remaining notes are on the crystal's structure and ground state.", "The gap in r²SCAN is typically 20 to 30% too narrow, by our tests."], "caution": "Some of these results are doubtful; see the notes after them.", "structure": {"cell": {"a": 5.107, "b": 7.649, "c": 8.636, "alpha": 77.4, "beta": 77.34, "gamma": 88.23}, "sites": [["Ba", "1a", 0, 0, 0], ["Ba", "2i", 0.1185, 0.5788, 0.7406], ["Ge", "2i", 0.2708, 0.1696, 0.558], ["B", "2i", 0.3093, 0.7559, 0.2948], ["B", "2i", 0.4604, 0.3044, 0.9729], ["B", "2i", 0.4702, 0.0918, 0.2464], ["O", "2i", 0.0178, 0.7178, 0.3717], ["O", "2i", 0.1944, 0.3221, 0.9956], ["O", "2i", 0.2673, 0.1765, 0.3556], ["O", "2i", 0.2899, 0.9555, 0.6783], ["O", "2i", 0.3668, 0.9392, 0.2034], ["O", "2i", 0.3707, 0.6333, 0.1805], ["O", "2i", 0.4129, 0.7749, 0.9027], ["O", "2i", 0.4604, 0.7031, 0.4261]], "relaxed_in": "r²SCAN", "starting_structure": "a measured one from the Crystallography Open Database"}, "values": {"formation_energy_with_its_atom_put_in_its_element_eV": 10.65, "the_same_with_no_atom_moved_eV": 11.33, "element_as": "bcc Ba (space group Im-3m)", "change_of_net_moment_muB": 2.0}, "ground_state": {"method": "r²SCAN", "program": "dft", "energy_above_hull_meV_per_atom": 0, "magnetic_order": "none"}, "notes_on_the_results": {"notes": ["Of the sites that DFT relaxed, the cheapest is Ba1.", "Relaxing moves the nearest atoms: 8 O by 0.03 to 0.20 Å outwards.", "The crystal's gap in r²SCAN is 5.08 eV, and the vacancy leaves 2.0 empty states about 0.1 eV above the valence band.", "Many real oxides, nitrides and halides trap a hole on one or two anions beside a cation's vacancy, and a functional without exact exchange tends to spread it. So such a vacancy's empty levels may lie much deeper in the gap, and nothing here shows that it is a shallow acceptor.", "A learned potential (PET-OMat) gave DFT its first guesses, and found no other low minimum by pushing the atoms around this vacancy. Eight further starting structures for DFT had a new bond between two of the vacancy's anions. Those gave no clearly lower form. Also relaxed: Ba2 from its first guess, 0.67 eV higher (its largest move is O's 0.30 Å); Ba1 from a starting structure with bonded anions, 1.35 eV higher (its largest move is O's 0.82 Å and its shortest new contact is O–O at 1.50 Å); Ba2 from a starting structure with bonded anions, 1.69 eV higher (its largest move is O's 0.87 Å and its shortest new contact is O–O at 1.58 Å); Ba1 from a starting structure with bonded anions, 1.79 eV higher; Ba2 from a starting structure with bonded anions, 2.48 eV higher; Ba2 from a starting structure with bonded anions, 2.99 eV higher."]}, "run_times": {"this_property": ["The learned potential PET-OMat, relaxations of a supercell with a vacancy (107 atoms, 2 defect positions): 4.0 min on 16 vCPUs (AMD EPYC).", "r²SCAN relaxation in a fixed cell, 17 runs (8 k-points): from 39 s (108 atoms, 6 steps) to 3.9 min (107 atoms, spin-polarised, 10 steps) on 16 vCPUs, summing to 35 min.", "r²SCAN single point, 36 runs (107 atoms, spin-polarised): from 30 s to 2.4 min (both of those: 8 k-points) on 16 vCPUs, summing to 55 min.", "r²SCAN single point, 2 runs (27 atoms): 49 s (32 k-points) and 1.9 min (72 k-points) on 4 vCPUs (Intel Xeon).", "Together these used 25 vCPU-hours.", "Its runs, timed or not, include those on the perfect crystal, but not any shared ones behind its element's energy."]}}